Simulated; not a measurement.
{"material": "amorphous SiO₂/largely crystalline HfO₂ with an oxide layer of 75% Pb and 25% Th", "family": "dipole layers between amorphous silica and largely crystalline hafnia", "design": {"dopant": "Pb", "codopant": "Th", "share": 25}, "added_cations_1e14_per_cm2": {"Pb": 5.44, "Th": 1.81}, "method": "Learned potentials made this structure. NEP89 quenched the two films, and PET-MAD relaxed them, and then, with every mass set to 25 u, melted the middle of the stack at 5000 K, held it at 3200 K for 4.5 ps, cooled it to 1400 K in 9 ps and then to 100 K, and relaxed it. r²SCAN at 500 eV (PAW, Γ point, dipole correction) then relaxed it for up to 12 steps, towards 0.12 eV/Å. Atoms tagged 0 stayed where the potentials put them, and those tagged 2 moved as one body. The undoped stacks' and crystalline oxides' values were calculated beforehand in the DFT code, with the same PAW files. A threshold shift is the vacuum step of a blank, which is the same stack with a layer of HfO₂, less this stack's.", "check_against_measurements": "This method missed its check: for six elements, differences between mean shifts were 0.32 V off, where 0.25 was allowed and predicting no change gives 0.44. That supports a large change's direction, and not its size. The other quantities are unchecked. No measured shift was compared for Pb. No measured shift was compared for Th.", "limits": "There is no silicon channel, gate metal or fixed charge, and the layer was put at the interface by hand. The potentials have no explicit long-range electrostatics. PET-MAD's energies favour large dipoles more than r²SCAN's do, so it probably exaggerates differences between layers. The slab's free faces can set its gap. The melt's height is fixed by an assumed volume for each oxide, which the added thickness mostly repeats.", "note": "This is one small glass. Its step scatters from glass to glass by 0.6 to 1.2 V, depending on the layer, so only the mean of many is a prediction. A state's shares are as the DFT code divides it among the atoms, and another division would give other shares.", "zero_of_the_shifts": "The blank only adds HfO₂ to HfO₂, which should shift nothing, yet its vacuum step lies 0.26 ± 0.05 V from that of the stack with no layer, for an unknown cause. So the zero of these shifts is unsure by about that much, and those from the blank were mostly more negative than the measured ones.", "threshold_shift_of_all_cells_V": {"mean": -0.705, "standard_error": 0.078, "cells": 128, "mean_from_the_stack_with_no_layer": -0.44}, "r2SCAN": {"vacuum_step_hafnia_less_silica_eV": -2.03, "slab_gap_eV": 3.289, "highest_filled_state_shares": {"O": 0.7, "Si": 0.04, "Hf": 0.0, "Pb": 0.25, "Th": 0.0}, "lowest_empty_state_shares": {"O": 0.36, "Si": 0.01, "Hf": 0.02, "Pb": 0.58, "Th": 0.03}, "threshold_shift_V": 0.19, "largest_force_left_eV_per_angstrom": 0.113, "dopants": {"Pb": {"effective_coordination_number": 3.05, "oxygen_bond_angstrom": 2.323, "share_of_its_oxygens_on_Si": 0.61, "share_of_its_oxygens_on_Hf": 0.44}, "Th": {"effective_coordination_number": 5.42, "oxygen_bond_angstrom": 2.322, "share_of_its_oxygens_on_Si": 0.42, "share_of_its_oxygens_on_Hf": 0.58}}, "Si_O_Si_bridges": 39, "oxygens_on_one_Si": 18, "O_O_bonds": 0}, "structure_from_the_learned_potentials": {"cell_angstrom": [10.5, 10.5, 30.0], "elements": "O Si O Si O O Si Si O Si O Si O O O O Si O O O O Si Si O O O Si O O O O O Si O O O O Si O O O O Si O O Si Si Si O O O Si O O Si O O O O O O Si Si O O O O O Si Si Si Si O Hf O O Hf O O O Hf Hf O O O Hf O Hf O Hf O O Hf O O O O Hf O O O O O Hf Hf O O Hf Hf O O Hf Hf O Hf O O Hf O O O O O O O O Hf O Hf O Hf O O O O O O Hf O O O Hf Hf Hf O O O Pb O Pb O O O Pb Pb O Th Pb O O Pb Th", "tags": "001110000111110001010111100110010101011101101011111100110110000000000011112222222112121111212222121111112121222222222121111222211122121211112111111111111111111111", "positions_angstrom": [[10.264, 2.8, 5.587], [2.263, 7.018, 7.131], [5.187, 5.539, 14.771], [8.262, 3.855, 12.458], [3.701, 6.68, 11.026], [3.798, 2.827, 8.376], [10.419, 5.594, 7.627], [8.931, 3.667, 6.096], [3.517, 6.931, 6.128], [5.294, 7.039, 11.036], [3.582, 10.333, 9.999], [6.202, 1.616, 12.18], [9.306, 4.682, 11.528], [5.495, 8.59, 10.56], [2.628, 7.058, 8.712], [5.298, 7.05, 7.952], [6.586, 6.3, 8.544], [3.805, 0.935, 15.048], [7.691, 7.498, 8.609], [9.234, 7.192, 10.824], [1.378, 5.684, 6.948], [2.894, 0.118, 16.152], [4.511, 2.276, 14.476], [9.276, 2.325, 10.021], [1.324, 0.765, 10.821], [4.754, 1.205, 6.435], [3.985, 2.627, 6.772], [5.898, 0.714, 10.864], [5.869, 2.572, 15.241], [5.816, 10.239, 8.405], [1.142, 0.468, 6.217], [7.02, 0.783, 13.293], [9.658, 3.0, 8.657], [4.14, 4.637, 17.042], [2.437, 2.69, 6.223], [2.695, 6.129, 15.408], [10.167, 6.987, 8.403], [10.144, 6.1, 11.623], [7.392, 4.871, 13.409], [5.844, 6.854, 12.547], [7.506, 3.908, 5.309], [1.793, 8.557, 10.73], [5.204, 10.073, 9.944], [3.308, 9.922, 7.527], [10.172, 7.978, 15.933], [5.055, 7.336, 6.365], [1.959, 10.019, 10.023], [9.099, 7.855, 9.326], [6.136, 5.995, 10.09], [9.128, 2.913, 13.476], [9.164, 9.424, 9.456], [6.425, 6.095, 13.866], [1.452, 8.335, 6.623], [1.031, 9.946, 8.624], [2.286, 7.058, 10.316], [4.771, 2.121, 12.858], [5.306, 8.948, 6.141], [7.114, 2.917, 11.753], [7.253, 7.086, 14.836], [5.923, 6.235, 5.499], [10.247, 4.506, 8.809], [1.723, 9.815, 7.202], [6.281, 4.722, 6.07], [6.855, 5.044, 7.56], [4.933, 3.802, 6.142], [8.547, 2.899, 7.478], [9.44, 5.187, 6.405], [0.447, 2.175, 8.072], [0.943, 2.064, 6.502], [4.836, 10.209, 7.1], [3.828, 4.996, 15.501], [7.211, 2.197, 18.576], [4.068, 2.756, 20.787], [0.61, 2.188, 17.801], [0.66, 6.418, 24.627], [0.655, 8.86, 24.689], [9.409, 2.472, 24.266], [2.405, 6.467, 22.669], [4.155, 6.417, 24.626], [2.406, 1.22, 22.685], [2.406, 7.713, 24.258], [9.384, 4.182, 20.401], [10.275, 6.509, 13.166], [9.406, 9.192, 22.876], [8.102, 2.484, 19.936], [5.908, 2.472, 24.266], [5.421, 8.14, 19.533], [5.523, 1.437, 20.662], [2.716, 7.276, 18.28], [4.489, 4.375, 18.999], [5.903, 6.471, 22.668], [10.151, 3.869, 18.576], [0.659, 5.054, 23.15], [2.406, 3.938, 22.869], [7.657, 8.86, 24.691], [0.657, 3.616, 24.685], [1.208, 7.685, 20.413], [9.406, 7.716, 24.259], [0.805, 4.774, 21.055], [0.66, 6.025, 17.394], [4.437, 5.384, 20.826], [9.697, 6.212, 19.734], [4.31, 10.456, 20.894], [1.678, 7.568, 16.444], [4.157, 10.306, 23.167], [0.542, 10.16, 21.073], [9.409, 6.468, 22.672], [1.316, 6.009, 19.247], [7.658, 10.308, 23.169], [5.908, 3.942, 22.872], [7.658, 1.174, 24.644], [2.407, 2.47, 24.267], [0.657, 10.306, 23.167], [9.41, 3.938, 22.867], [7.66, 5.054, 23.148], [0.66, 1.173, 24.643], [4.155, 8.858, 24.687], [9.475, 0.758, 20.445], [4.158, 1.172, 24.642], [9.771, 0.89, 18.363], [1.952, 1.571, 19.227], [9.026, 0.031, 15.793], [1.626, 1.19, 16.305], [5.908, 9.196, 22.879], [7.66, 3.617, 24.681], [5.907, 1.224, 22.685], [5.906, 7.714, 24.258], [7.657, 7.819, 20.883], [9.52, 9.366, 17.29], [9.206, 9.264, 19.501], [4.156, 5.054, 23.15], [2.406, 9.193, 22.876], [7.623, 5.029, 21.06], [9.408, 1.219, 22.686], [2.436, 4.248, 19.204], [7.655, 6.42, 24.622], [10.411, 3.16, 16.043], [2.045, 2.931, 20.744], [0.045, 2.442, 20.79], [7.568, 0.1, 21.08], [4.156, 3.615, 24.683], [9.741, 7.851, 20.88], [7.07, 9.228, 19.493], [6.139, 6.456, 20.545], [7.616, 8.575, 17.656], [1.135, 6.021, 10.855], [6.64, 0.654, 18.809], [1.052, 2.549, 14.311], [3.557, 10.311, 17.609], [2.278, 2.857, 9.907], [3.443, 3.56, 14.714], [2.482, 9.192, 15.518], [6.06, 5.662, 18.683], [9.438, 0.403, 11.044], [9.291, 5.074, 16.756], [7.829, 2.674, 17.224], [7.941, 1.778, 15.098], [5.732, 7.327, 17.023], [0.958, 9.152, 17.856], [5.776, 2.852, 18.997], [9.082, 8.228, 13.927], [2.526, 9.46, 19.426]]}, "structure_after_r2SCAN": {"cell_angstrom": [10.5, 10.5, 30.0], "elements": "O Si O Si O O Si Si O Si O Si O O O O Si O O O O Si Si O O O Si O O O O O Si O O O O Si O O O O Si O O Si Si Si O O O Si O O Si O O O O O O Si Si O O O O O Si Si Si Si O Hf O O Hf O O O Hf Hf O O O Hf O Hf O Hf O O Hf O O O O Hf O O O O O Hf Hf O O Hf Hf O O Hf Hf O Hf O O Hf O O O O O O O O Hf O Hf O Hf O O O O O O Hf O O O Hf Hf Hf O O O Pb O Pb O O O Pb Pb O Th Pb O O Pb Th", "tags": "001110000111110001010111100110010101011101101011111100110110000000000011112222222112121111212222121111112121222222222121111222211122121211112111111111111111111111", "positions_angstrom": [[10.264, 2.8, 5.587], [2.263, 7.018, 7.131], [5.222, 5.552, 14.622], [8.301, 3.927, 12.28], [3.73, 6.711, 11.03], [3.798, 2.827, 8.376], [10.419, 5.594, 7.627], [8.931, 3.667, 6.096], [3.517, 6.931, 6.128], [5.318, 7.078, 11.012], [3.588, 10.39, 9.998], [6.23, 1.721, 12.04], [9.259, 4.84, 11.358], [5.507, 8.631, 10.552], [2.628, 7.058, 8.712], [5.298, 7.05, 7.952], [6.586, 6.3, 8.544], [3.888, 0.991, 14.827], [7.691, 7.498, 8.609], [9.316, 7.38, 10.808], [1.378, 5.684, 6.948], [2.98, 0.18, 15.925], [4.558, 2.366, 14.306], [9.288, 2.349, 10.036], [1.312, 0.776, 10.811], [4.754, 1.205, 6.435], [3.985, 2.627, 6.772], [5.936, 0.773, 10.768], [5.9, 2.673, 15.091], [5.816, 10.239, 8.405], [1.142, 0.468, 6.217], [7.053, 0.902, 13.155], [9.658, 3.0, 8.657], [4.134, 4.682, 16.846], [2.437, 2.69, 6.223], [2.728, 6.204, 15.184], [10.167, 6.987, 8.403], [10.157, 6.201, 11.562], [7.466, 4.873, 13.349], [5.942, 6.914, 12.492], [7.506, 3.908, 5.309], [1.828, 8.585, 10.727], [5.203, 10.103, 9.928], [3.308, 9.922, 7.527], [10.242, 8.123, 15.718], [5.055, 7.336, 6.365], [1.972, 10.045, 10.017], [9.107, 7.92, 9.264], [6.135, 6.002, 10.083], [9.227, 2.967, 13.224], [9.129, 9.5, 9.286], [6.491, 6.099, 13.779], [1.452, 8.335, 6.623], [1.031, 9.946, 8.624], [2.317, 7.088, 10.316], [4.801, 2.242, 12.687], [5.306, 8.948, 6.141], [7.114, 3.029, 11.595], [7.295, 7.086, 14.781], [5.923, 6.235, 5.499], [10.247, 4.506, 8.809], [1.723, 9.815, 7.202], [6.281, 4.722, 6.07], [6.855, 5.044, 7.56], [4.933, 3.802, 6.142], [8.547, 2.899, 7.478], [9.44, 5.187, 6.405], [0.447, 2.175, 8.072], [0.943, 2.064, 6.502], [4.836, 10.209, 7.1], [3.834, 5.052, 15.311], [7.313, 2.357, 18.334], [4.186, 2.921, 20.545], [0.745, 2.329, 17.558], [0.764, 6.584, 24.369], [0.758, 9.026, 24.43], [9.513, 2.638, 24.007], [2.509, 6.633, 22.41], [4.259, 6.583, 24.367], [2.51, 1.386, 22.426], [2.509, 7.879, 23.999], [9.476, 4.324, 20.143], [10.257, 6.542, 13.123], [9.51, 9.358, 22.617], [8.196, 2.632, 19.698], [6.012, 2.638, 24.008], [5.477, 8.311, 19.329], [5.636, 1.592, 20.407], [2.8, 7.378, 18.038], [4.568, 4.503, 18.78], [6.007, 6.637, 22.409], [10.266, 4.009, 18.332], [0.762, 5.221, 22.892], [2.51, 4.104, 22.61], [7.761, 9.026, 24.432], [0.761, 3.783, 24.426], [1.281, 7.811, 20.165], [9.51, 7.882, 24.0], [0.888, 4.924, 20.815], [0.724, 6.145, 17.15], [4.516, 5.547, 20.6], [9.775, 6.347, 19.476], [4.421, 10.621, 20.656], [1.749, 7.678, 16.214], [4.26, 10.473, 22.908], [0.656, 10.325, 20.821], [9.513, 6.634, 22.413], [1.388, 6.121, 18.997], [7.762, 10.474, 22.91], [6.012, 4.109, 22.613], [7.762, 1.341, 24.385], [2.511, 2.636, 24.008], [0.76, 10.473, 22.909], [9.514, 4.104, 22.608], [7.764, 5.22, 22.889], [0.764, 1.339, 24.385], [4.258, 9.024, 24.428], [9.589, 0.904, 20.184], [4.262, 1.338, 24.384], [9.898, 1.042, 18.117], [2.076, 1.7, 18.992], [9.088, 0.181, 15.575], [1.71, 1.242, 16.088], [6.012, 9.362, 22.62], [7.764, 3.783, 24.423], [6.011, 1.39, 22.426], [6.01, 7.88, 23.999], [7.742, 7.96, 20.62], [9.617, 9.519, 17.06], [9.295, 9.413, 19.257], [4.26, 5.22, 22.891], [2.509, 9.359, 22.617], [7.714, 5.184, 20.806], [9.511, 1.385, 22.427], [2.518, 4.377, 18.994], [7.759, 6.586, 24.363], [10.557, 3.256, 15.789], [2.15, 3.05, 20.509], [0.15, 2.59, 20.539], [7.666, 0.252, 20.827], [4.26, 3.781, 24.424], [9.817, 7.976, 20.612], [7.144, 9.375, 19.248], [6.21, 6.612, 20.285], [7.694, 8.715, 17.424], [1.159, 6.06, 10.846], [6.764, 0.807, 18.547], [1.149, 2.54, 14.052], [3.67, 10.375, 17.367], [2.296, 2.869, 9.907], [3.447, 3.613, 14.531], [2.569, 9.268, 15.266], [6.107, 5.811, 18.432], [9.433, 0.373, 10.956], [9.405, 5.164, 16.42], [7.953, 2.873, 17.006], [8.003, 1.952, 14.897], [5.8, 7.496, 16.75], [1.055, 9.267, 17.627], [5.873, 2.996, 18.741], [9.056, 8.298, 13.778], [2.641, 9.546, 19.191]]}, "run_times": ["melt and quench of 2 cells with the learned potential PET-MAD, 64 runs (162 atoms): 2,107 to 6,017 s each on 4 vCPUs (AMD EPYC, Intel Xeon).", "r²SCAN relaxation, 128 runs (162 atoms): 150 to 1,161 s each on 16 vCPUs (AMD EPYC, Intel Xeon).", "HSE06 single point, 4 runs (162 atoms): 513 to 1,019 s each on 16 vCPUs (AMD EPYC, Intel Xeon)."]}